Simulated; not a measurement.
{"what": "Decomposition of TiBr4 in the gas", "formula": "TiBr4", "about": "The first step by which one uncharged molecule falls into two, in the gas, which competes with atomic layer deposition. Routes of several steps, chains of radicals, reactions between molecules and those on surfaces weren't searched, and any of them can be far faster. The molecule is a precursor, a co-reactant or a possible by-product of a cycle that deposits a conductor, and may never have been made. Formulas show which atoms are joined, and no multiple bonds.", "method": {"program": "The DFT code, in Gaussian basis sets, with all electrons and scalar relativity (X2C), but for the values that are marked as in plane waves.", "search": "The learned potential OrbMol-v2 searched each species' shapes, conformers and spins. It also ranked the breaking of every bond outside a ring, and the usual eliminations, in which an atom or group moves through a ring of up to six to another that then leaves. It sought the saddles of up to six with low products. DFT followed the loss of each ligand from a metal, and what the potential found likeliest of the rest. Retro-ene steps, those that break two bonds of a ring, and most within one alkyl group weren't searched.", "structures": "The lowest few forms of each low spin, and the saddles, were relaxed in PBE0-D3(BJ), which also gave the harmonic vibrations. That used x2c-TZVPPall on C and H, and the energies' basis on other atoms.", "energies": "Single points on those structures, each with a search for lower electronic states, in x2c-TZVPPall (quadruple zeta from K on) with added diffuse functions, and with no counterpoise correction. Open shells are unrestricted, and so is a singlet where that lowers it. Each species has the spin that is lowest in ωB97M-V, which is the main method, and a saddle has the molecule's. ωB97M(2) is a double hybrid, which can fail badly for a partly filled d shell.", "CCSD(T)": "On restricted Hartree–Fock orbitals, in x2c-TZVPPall, plus MP2's change on going to x2c-QZVPPall with added diffuse functions. Hf to Hg instead have cc-pwCVTZ-PP and cc-pwCVQZ-PP, with core potentials. The valence is correlated, with any shells just under it. It isn't extrapolated to a complete basis.", "plane_waves": "Four functionals that are used on metals' surfaces are shown for comparison, and enter no rate. They are PAW single points on the same structures and spins, with 10 Å or more between periodic images, and cutoffs centred on 510 or 570 eV. RPBE has no dispersion, and optB88-vdW is close kin to rev-vdW-DF2, so their agreement shows little.", "thermal_terms": "An ideal gas of rigid rotors with unscaled harmonic vibrations, in one conformer. The entropy of modes under about 100 cm⁻¹ is damped by Grimme's formula. All the methods share these terms, and the spin–orbit shift.", "charges_and_bond_orders": "Intrinsic charges come from the DFT code's own form of intrinsic atomic orbitals, and bond orders are Wiberg–Mayer indices in similar orbitals.", "rates": "A channel with a saddle has transition-state theory's rate, with no tunnelling. One without is a rough ceiling, as no path was calculated: the equilibrium constant, times the rate at which its products would rejoin at every collision of hard spheres 5 Å across. That ceiling and kT/h cap every channel. A barrier to rejoining, a change of spin or the need to line up can make the real rate lower by powers of ten. Each is then slowed to 100 Pa of N2 by Lindemann and Hinshelwood's formula, with strong collisions and harmonic states. They're forward rates alone, and an error of 10 kJ/mol changes one 8-fold at 300 °C. The shared entropies' error can be tenfold too, and isn't in the spread."}, "check_against_measurements": "On 30 measured transition metals' bond enthalpies (nearly all to F, Cl or methyl, and none of them to Zr or Hf), ωB97M-V is off by a mean of 18 kJ/mol (4.8%), and passes the marks that were set beforehand. On 19 measured enthalpies of splitting dimers (halides of Li, Na, K, Al, Ga, In, Sn and Fe, and Al2Me6), ωB97M-V is off by a mean of 5 kJ/mol (3.1%), and passes the marks that were set beforehand. Its cases on iron's chlorides hadn't all given a value. Those had too few cases like this molecule's fastest channel to check it. Against 5 measured rates of silanes' and aluminium alkyls' eliminations at high pressure, the rates were off by a mean factor of 18.1 in ωB97M-V, 19.8 in PBE0-D3(BJ) and 86.0 in r²SCAN-D4. As free-energy barriers, in ωB97M-V, 8 differences between them of over 0.2 eV (0.68 on average) were 29% off, and 100% had the right sign. So ωB97M-V missed our pass mark (tenfold, with differences under 50% off and 85% right in sign). No transition metal's rate was checked, nor the slowing at low pressure.", "searched": {"starts_of_the_molecule": 20, "channels_ranked_by_the_learned_potential": 2, "saddles_sought": 0, "saddles_that_it_found": 0}, "doubts": ["Some of these results are doubtful; see the notes after them."], "channels": [{"reaction": "TiBr4 → TiBr3 + Br", "how": "a ligand leaves the metal", "products_less_the_molecule": {"enthalpy_at_298_K_kJ_per_mol": {"ωB97M-V": 271.9, "PBE0-D3(BJ)": 302.8, "r²SCAN-D4": 338.3, "ωB97M(2)": 322.6, "CCSD(T)": 316.0}, "agreement": "They agree on its sign, and span 66 kJ/mol, or 24% of ωB97M-V's.", "the_same_in_plane_waves": {"rev-vdW-DF2": 352.5, "r²SCAN+rVV10": 341.6, "optB88-vdW": 348.6, "RPBE": 312.6}, "spin–orbit_shift_within_those_kJ_per_mol (only degenerate radicals' and atoms' first-order lowering)": -15.4, "PBE0-D3(BJ)_entropy_at_298_K_and_1_bar_J_per_mol_K": 150}, "ceiling_on_the_forward_rate_at_300_°C": {"log10_per_s_in_100_Pa_of_N2": {"ωB97M-V": -9.1, "PBE0-D3(BJ)": -11.6, "r²SCAN-D4": -14.4, "ωB97M(2)": -13.2, "CCSD(T)": -12.6}, "in_ωB97M-V": {"at_high_pressure": {"log10_per_s": -7.2, "Arrhenius_energy_kJ_per_mol": 271, "log10_of_the_prefactor_per_s": 17.5}, "log10_of_the_share_of_10_Pa_of_this_reactant_that_this_step_alone_would_split_at_equilibrium": -6.4}}}], "oligomers": {"Ti2Br8 → 2 TiBr4": {"enthalpy_at_298_K_kJ_per_mol": {"ωB97M-V": 13.1, "PBE0-D3(BJ)": 16.3, "r²SCAN-D4": 8.9, "ωB97M(2)": 13.2, "CCSD(T)": 15.6}, "agreement": "They agree on its sign, and span 7 kJ/mol, or 57% of ωB97M-V's.", "the_same_in_plane_waves": {"rev-vdW-DF2": 7.1, "r²SCAN+rVV10": 10.6, "optB88-vdW": 12.5, "RPBE": -17.7}, "PBE0-D3(BJ)_entropy_at_298_K_and_1_bar_J_per_mol_K": 139}, "log10_of_the_share_of_formula_units_that_are_single_in_10_Pa": {"100 °C": {"ωB97M-V": 0.0, "PBE0-D3(BJ)": 0.0, "r²SCAN-D4": 0.0, "ωB97M(2)": 0.0, "CCSD(T)": 0.0}, "200 °C": {"ωB97M-V": 0.0, "PBE0-D3(BJ)": 0.0, "r²SCAN-D4": 0.0, "ωB97M(2)": 0.0, "CCSD(T)": 0.0}, "300 °C": {"ωB97M-V": 0.0, "PBE0-D3(BJ)": 0.0, "r²SCAN-D4": 0.0, "ωB97M(2)": 0.0, "CCSD(T)": 0.0}, "400 °C": {"ωB97M-V": 0.0, "PBE0-D3(BJ)": 0.0, "r²SCAN-D4": 0.0, "ωB97M(2)": 0.0, "CCSD(T)": 0.0}}}, "these_channels_together": {"conditions": "10 Pa of the vapour in 100 Pa of N2. In ωB97M-V at 300 °C the fastest is TiBr4 → TiBr3 + Br, which has only a ceiling. Each channel is weighted by the share of the formula units that are in its reactant.", "fastest_of_them_at_300_°C": "the same in every method", "log10_of_the_ceiling_on_the_forward_rate_per_s": {"100 °C": {"ωB97M-V": -21.2, "PBE0-D3(BJ)": -25.3, "r²SCAN-D4": -30.0, "ωB97M(2)": -27.9, "CCSD(T)": -27.1}, "200 °C": {"ωB97M-V": -13.8, "PBE0-D3(BJ)": -16.9, "r²SCAN-D4": -20.5, "ωB97M(2)": -18.9, "CCSD(T)": -18.2}, "300 °C": {"ωB97M-V": -9.1, "PBE0-D3(BJ)": -11.6, "r²SCAN-D4": -14.4, "ωB97M(2)": -13.2, "CCSD(T)": -12.6}, "400 °C": {"ωB97M-V": -5.9, "PBE0-D3(BJ)": -7.9, "r²SCAN-D4": -10.3, "ωB97M(2)": -9.3, "CCSD(T)": -8.8}}, "spread_across_methods_in_powers_of_ten": {"100 °C": 8.8, "200 °C": 6.7, "300 °C": 5.3, "400 °C": 4.4}, "°C_at_which_the_ceiling_on_the_forward_rate_reaches_0.01_per_s": {"ωB97M-V": 590, "PBE0-D3(BJ)": 690, "r²SCAN-D4": 800, "ωB97M(2)": 750, "CCSD(T)": 730}, "°C_at_which_TiBr4 → TiBr3 + Br_alone_would_split_1%_of_10_Pa_of_its_reactant_at_equilibrium": {"ωB97M-V": 615, "PBE0-D3(BJ)": 715, "r²SCAN-D4": "over 800", "ωB97M(2)": 780, "CCSD(T)": 760}}, "species": [{"species": "TiBr4", "spin_in_ωB97M-V": "singlet", "in_PBE0-D3(BJ)": {"ligands": [{"ligand": "Br", "count": 4, "distances_Å": {"Ti–Br": [2.312]}, "summed_bond_order": 1.12, "intrinsic_charge_e": -0.26}], "centre's_charge_e": {"intrinsic": 1.04, "Bader": 1.91}, "dipole_moment_D": 0.0, "highest_filled_level_eV": -8.73, "orbital_gap_eV": 5.1, "zero_point_energy_kJ_per_mol": 11.0, "entropy_at_298_K_J_per_mol_K": 387, "atoms_Å": "Ti 0.000 0.000 0.000; Br -1.868 -0.813 1.092; Br 1.155 -1.755 -0.962; Br 1.369 1.081 1.515; Br -0.653 1.487 -1.644"}}, {"species": "Ti2Br8", "spin_in_ωB97M-V": "singlet", "in_PBE0-D3(BJ)": {"ligands": [{"ligand": "Br", "count": 8, "distances_Å": {"Ti–Br": [2.312]}, "summed_bond_order": 1.11, "intrinsic_charge_e": -0.26}], "distances_from_the_first_centre_to_the_others_Å": [5.196], "first_centre's_charge_e": {"intrinsic": 1.04, "Bader": 1.91}, "atoms_Å": "Ti 0.000 0.000 0.000; Br -1.647 -1.505 0.608; Br -0.175 1.882 1.329; Br 2.080 -0.958 0.306; Br -0.267 0.607 -2.214; Ti -0.176 -5.074 -1.107; Br 0.562 -7.061 -2.025; Br -2.463 -5.186 -0.789; Br 0.882 -4.730 0.917; Br 0.332 -3.344 -2.555"}}, {"species": "TiBr3", "spin_in_ωB97M-V": "doublet", "spins_relaxed_in_DFT": ["doublet"], "in_PBE0-D3(BJ)": {"ligands": [{"ligand": "Br", "count": 3, "distances_Å": {"Ti–Br": [2.337]}, "summed_bond_order": 1.02, "intrinsic_charge_e": -0.37}], "centre's_charge_e": {"intrinsic": 1.1, "Bader": 1.71}, "atoms_Å": "Ti 0.000 0.000 0.000; Br -1.052 2.062 0.321; Br -0.735 -1.436 -1.690; Br 1.793 -0.622 1.363"}}, {"species": "Br", "spin_in_ωB97M-V": "doublet"}], "relaxed_again_in_plane_waves": {"method": "From the same search, relaxed in rev-vdW-DF2 with the spin held, and with vibrations by finite differences. Its entropy is harmonic, at 1 bar, with softer modes raised to 50 cm⁻¹.", "species": [{"species": "TiBr4", "in_rev-vdW-DF2": {"spin": "singlet", "entropy_at_298_K_J_per_mol_K": 402, "wavenumbers_cm⁻¹_(imaginary_as_negative)": "68 68 86 86 86 224 382 382 383"}}, {"species": "Ti2Br8", "in_rev-vdW-DF2": {"spin": "singlet", "entropy_at_298_K_J_per_mol_K": 668, "wavenumbers_cm⁻¹_(imaginary_as_negative)": "9 12 14 19 20 22 68 68 69 69 84 85 86 86 86 87 223 223 377 378 379 384 384 385"}}]}, "notes_on_the_results": {"doubts": ["ωB97M-V's energy of TiBr4 → TiBr3 + Br is 44 kJ/mol below CCSD(T)'s 334 (both electronic), so the main value is unsure."]}, "run_times": ["search over shapes, conformers and spins, with the learned potential OrbMol-v2, 3 runs (4 to 10 atoms): 15 to 70 s each on 4 vCPUs (AMD EPYC, Intel Xeon).", "rev-vdW-DF2 relaxations and vibrations in plane waves, in the DFT code (5 atoms): 367 s on 8 vCPUs (AMD EPYC).", "single points in four functionals in plane waves, in the DFT code, 4 runs (1 to 5 atoms): 62 to 257 s each on 8 vCPUs (AMD EPYC).", "rev-vdW-DF2 relaxations and vibrations in plane waves, in the DFT code (10 atoms): 1,061 s on 16 vCPUs (AMD EPYC).", "single points in four functionals in plane waves, in the DFT code, 2 runs (10 atoms): 98 to 100 s each on 16 vCPUs (AMD EPYC).", "PBE0-D3(BJ) relaxations and vibrations, in the DFT code, 3 runs (1 to 5 atoms): 6 to 1,670 s each on 4 vCPUs (AMD EPYC).", "single points in four functionals, with PBE0's charges and bond orders, in the DFT code, 3 runs (1 to 5 atoms): 5 to 150 s each on 4 vCPUs (AMD EPYC).", "survey of the ways to fall apart, with the learned potential OrbMol-v2 (5 atoms): 30 s on 4 vCPUs (AMD EPYC).", "CCSD(T) in a triple-zeta basis, and MP2 in a quadruple-zeta one, in the DFT code, 2 runs (4 to 5 atoms): 48 to 234 s each on 16 vCPUs (AMD EPYC).", "PBE0-D3(BJ) relaxations and vibrations, in the DFT code (10 atoms): 436 s on 16 vCPUs (AMD EPYC).", "single points in four functionals, with PBE0's charges and bond orders, in the DFT code (10 atoms): 135 s on 16 vCPUs (AMD EPYC).", "CCSD(T) in a triple-zeta basis, and MP2 in a quadruple-zeta one, in the DFT code (10 atoms): 36 s on one H200.", "CCSD(T) in a triple-zeta basis, and MP2 in a quadruple-zeta one, in the DFT code (1 atoms): 4 s on 4 vCPUs (AMD EPYC)."]}